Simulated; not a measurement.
{"formula": "Pd8SnSb2", "space_group": "C2/m", "property": "electric field gradients and quadrupole couplings", "method": {"name": "r²SCAN", "program": "our DFT code", "known_error": "In our tests on 74 crystals, 83 quadrupole couplings of various elements lay typically 10% from the measured ones, and within 25% four times in five, though small ones can be far off."}, "notes": ["The gradients are for atoms at rest. Vzz is the tensor's principal value of largest size. A coupling is the size of eQVzz/h, for the isotope's tabulated quadrupole moment Q (Stone, IAEA, INDC(NDS)-0833, 2021). A site's number counts its element's sites in the structure's order.", "Spin–orbit coupling is left out, which can move the gradients at and beside Sn and Sb. In our tests it moved some heavy elements' by next to nothing, and Bi's in Bi₂Se₃ by over half."], "caution": "Some of these results are doubtful; see the notes after them.", "structure": {"cell": {"a": 14.786, "b": 4.154, "c": 6.422, "beta": 110.57}, "sites": [["Pd", "4i", 0.0892, 0, 0.453], ["Pd", "4i", 0.1724, 0, 0.9316], ["Pd", "4i", 0.3341, 0, 0.7612], ["Pd", "4i", 0.4688, 0, 0.2424], ["Sn", "2a", 0, 0, 0], ["Sb", "4i", 0.3073, 0, 0.3291]], "relaxed_in": "r²SCAN", "starting_structure": "a calculated one from the Alexandria database"}, "values": {"sites": {"Pd1": {"Vzz_1e21_V_per_m2": 2.82, "asymmetry": 0.85, "isotope": "105Pd", "quadrupole_coupling_size_MHz": 44.9, "highest_NQR_line_MHz": 12.2}, "Pd2": {"Vzz_1e21_V_per_m2": 2.03, "asymmetry": 0.28, "isotope": "105Pd", "quadrupole_coupling_size_MHz": 32.4, "highest_NQR_line_MHz": 9.58}, "Pd3": {"Vzz_1e21_V_per_m2": -4.35, "asymmetry": 0.59, "isotope": "105Pd", "quadrupole_coupling_size_MHz": 69.5, "highest_NQR_line_MHz": 19.7}, "Pd4": {"Vzz_1e21_V_per_m2": 4.85, "asymmetry": 0.32, "isotope": "105Pd", "quadrupole_coupling_size_MHz": 77.4, "highest_NQR_line_MHz": 22.8}, "Sn": {"Vzz_1e21_V_per_m2": -9.55, "asymmetry": 0.34}, "Sb": {"Vzz_1e21_V_per_m2": -7.34, "asymmetry": 0.73, "Vzz_axis": "towards a neighbouring Pd", "isotope": "121Sb", "quadrupole_coupling_size_MHz": 96.3, "highest_NQR_line_MHz": 26.7}}}, "ground_state": {"method": "r²SCAN", "program": "our DFT code", "energy_above_hull_meV_per_atom": 30, "magnetic_order": "none"}, "notes_on_the_results": {"notes": ["By Löwdin's projections, Sb's p orbital along the axis of Vzz holds 1.14 electrons, and the two across it 1.07 each on average. These counts move charge from anions to cations, so they compare only between sites with like neighbours, and to about 0.03 electron. In our tests an imbalance of under 0.2 electron followed the gradient poorly.", "The gradient at Pd1, Pd2, Pd3 and Pd4 is what is left of large parts that cancel. In our repeats of gradients over 0.3 × 10²¹ V/m² that passed our other checks, our DFT code's and VASP's sizes differed by over a quarter at 3 of 36 sites of Pd and 12 of 55 of Pt.", "At Pd1, Pd2, Pd3, Pd4 and Sn, a coarser mesh of k-points may change the gradient by up to a quarter, or by 0.04 × 10²¹ V/m² where it is small.", "Where the asymmetry is near 1, Vzz's sign and axis say little."]}, "run_times": {"this_property": ["Our DFT code, r²SCAN single point with electric field gradients, 2 runs (11 atoms): 9 s (512 k-points) and 47 s (1,080 k-points) on 16 vCPUs.", "Our DFT code, r²SCAN single point (11 atoms, 512 k-points): 31 s on 16 vCPUs (Intel Xeon).", "Together these used 23 vCPU-minutes."]}}